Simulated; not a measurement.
{"formula": "LiBeB14", "space_group": "Imma", "property": "plasma frequency and Fermi velocity", "method": {"name": "r²SCAN", "program": "The DFT code and BoltzTraP2 26.3.1", "known_error": "In our tests on 28 metals, its plasma frequencies missed the measured ones by 13% in the median and were mostly too high, most of all in the magnets Fe and FeSn, at 1.7 and 2.6 times the measured."}, "notes": ["BoltzTraP2 interpolated the bands from 163 irreducible k-points. The sums over the Fermi surface are at 300 K, without spin–orbit coupling. The plasma frequency is Drude's, unscreened. All electrons are taken to have one mean free path λ, which isn't calculated. Correlations that make electrons heavier are left out."], "values": {"plasma_frequency_eV": 2.33, "rms_fermi_velocity_1e5_m_per_s": 3.22, "resistivity_times_mean_free_path_1e-16_ohm_m2": 31.0, "lowest_plasma_frequency_eV": 1.86, "highest_plasma_frequency_eV": 2.84, "resistivity_times_mean_free_path_along_best_axis_1e-16_ohm_m2": 23.2, "resistivity_times_mean_free_path_along_worst_axis_1e-16_ohm_m2": 44.4}, "structure": {"cell": {"a": 5.722, "b": 10.193, "c": 8.091}, "sites": [["Li", "4e", 0, 0.25, 0.6491], ["Be", "4c", 0.25, 0.25, 0.25], ["B", "8h", 0, 0.0887, 0.1688], ["B", "8h", 0, 0.161, 0.3723], ["B", "8h", 0, 0.1674, 0.9674], ["B", "16j", 0.1608, 0.0627, 0.8362], ["B", "16j", 0.2488, 0.0812, 0.4551]], "relaxed_in": "r²SCAN", "starting_structure": "a calculated one from the Alexandria database"}, "ground_state": {"method": "r²SCAN", "program": "dft", "energy_above_hull_meV_per_atom": 7, "magnetic_order": "none"}, "notes_on_the_results": {"notes": ["The plasma frequency is 2.84 eV along a, 2.18 along b and 1.86 along c, with a root mean square of 2.33. On their own k-mesh, these sums have 0.15 states per eV and atom at the Fermi level.", "The resistivity times λ is 23.2 × 10⁻¹⁶ Ω m² along a, 32.2 along b and 44.4 along c, with a harmonic mean of 31.0.", "The remaining notes are on the crystal's structure and ground state.", "The ground state's Fermi level lies about 0.6 eV below a gap of about 1.6 eV, with 2 holes between them for every 32 atoms."]}, "run_times": {"this_property": ["r²SCAN single point with band energies, 3 runs (32 atoms, 192 k-points): from 17 s (bands at 71 k-points) to 56 s (bands at 320 k-points) on 16 vCPUs (Intel Xeon), summing to 96 s.", "BoltzTraP2, band interpolation and Boltzmann transport, 2 runs (32 atoms, 4 bands): 3 s (71 irreducible k-points) and 3 s (163 irreducible k-points) on 4 vCPUs (AMD EPYC).", "Together these used 26 vCPU-minutes."]}}